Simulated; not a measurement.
{"formula": "CaZn2P2", "space_group": "P-3m1", "property": "relaxed structure and ground state", "method": {"name": "r²SCANh", "program": "dft", "in_general": "The crystal is relaxed with density functional theory in a plane-wave PAW code, using r²SCANh, a hybrid of r²SCAN with a tenth of exact exchange, with spin. DFT starts from a learned potential's guess (PET-MAD or PET-OMat) where that lies near the starting structure, and from the starting structure too where the guess goes far. A few collinear magnetic orders are tried wherever a moment survives, and the relaxation keeps the starting symmetry unless such an order lowers it. All this is at 0 K, for perfectly ordered crystals, without zero-point energy, spin–orbit coupling, a Hubbard U or long-range dispersion forces. Here r²SCAN relaxes each crystal first and searches its magnetic orders. r²SCANh then relaxes it again on a coarser k-mesh, and its energy is corrected to the usual mesh by the change that r²SCAN shows between the two. That leaves an error of about 2 meV per atom in an insulator, and up to 20 in a metal. Where both functionals give a crystal no moments and a gap of over 0.15 eV, and r²SCAN shows that the coarser mesh displaces its structure, that is corrected in the same way."}, "values": {"volume_Å3_per_atom": 19.05, "density_g_per_cm3": 4.06, "formation_energy_eV_per_atom": -0.87, "band_gap_eV": 1.6, "least_direct_gap_eV": 1.96, "magnetic_order": "none"}, "structure": {"cell": {"a": 4.018, "c": 6.813}, "sites": [["Ca", "1a", 0, 0, 0], ["Zn", "2d", "1/3", "2/3", 0.3674], ["P", "2d", "1/3", "2/3", 0.7368]], "relaxed_in": "r²SCANh", "starting_structure": "a measured one from the Crystallography Open Database", "before_relaxation": {"space_group": "P-3m1", "cell": {"a": 4.038, "c": 6.836}, "sites": [["Ca", "1a", 0, 0, 0], ["Zn", "2d", "1/3", "2/3", 0.3682], ["P", "2d", "1/3", "2/3", 0.7394]]}}, "measured": ["Measured at an unlisted temperature: a = 4.038 Å and c = 6.836 Å (Zeitschrift für Naturforschung B 32, 753, 1977; COD 7221217). The relaxed volume is 1.3% smaller. In the measured cell, the relaxed fractional coordinates put every atom within 0.02 Å of its measured place."], "notes_on_the_results": {"notes": ["Relaxed CaZn₂P₂: space group P-3m1, 5 atoms in the primitive cell, 19.05 Å³ per atom, 4.06 g/cm³", "Neighbours: Ca has 6 P at 2.93 Å [CaP₆ octahedron, angles 86 to 94°]. Zn has 4 P (3 at 2.43 and 1 at 2.52 Å) and 3 Zn at 2.94 Å [ZnP₄ tetrahedron]. P has 4 Zn (3 at 2.43 and 1 at 2.52 Å) and 3 Ca at 2.93 Å. The shortest Ca–Zn distance is 3.41 Å.", "Formation energy: −0.870 eV per atom, from fcc Ca (space group Fm-3m), hcp Zn (space group P6_3/mmc) and black P (space group Cmce; measured enthalpies usually start from red P or else from white P, which lies higher).", "Magnetism: no moments.", "r²SCAN had relaxed the crystal to 19.00 Å³ per atom.", "Band gap (r²SCANh): 1.60 eV, indirect, from Γ to M. The least direct gap is 1.96 eV, at Γ. On this structure r²SCAN's gap is 1.12 eV, and its least direct gap is 1.42 eV."]}, "run_times": {"this_calculation": ["r²SCAN single point, 4 runs (5 atoms): from 3 s (75 k-points) to 8 s (144 k-points, spin-polarised) on 4 vCPUs (AMD EPYC), summing to 23 s.", "r²SCAN relaxation (5 atoms, 144 k-points, 4 steps): 7 s on 4 vCPUs (AMD EPYC).", "r²SCANh relaxation (5 atoms, 75 k-points, 4 steps): 10 s on 16 vCPUs (AMD EPYC).", "r²SCAN single point with band energies, 2 runs (5 atoms, 144 k-points): 3 s (bands at 11 k-points) and 4 s (bands at 82 k-points) on 4 vCPUs (AMD EPYC).", "r²SCANh single point with band energies (5 atoms, 196 k-points, bands at 2 k-points): 9 s on 16 vCPUs (AMD EPYC).", "Together these used 7.5 vCPU-minutes."]}}